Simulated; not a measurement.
{"formula": "BaTe3", "space_group": "P-42_1m", "property": "point defect", "of": {"defect": "Br on Te's site", "site": ["Te", "4e", 0.2001, 0.7001, 0.4961]}, "method": {"name": "HSE06 supercell at one k-point, with the atoms held where r²SCAN+rVV10 left them after a search in PBEsol, and corrected for its size", "program": "VASP 6.6.1, with our DFT code for the band gap and the permittivities, and pydefect 0.10.1 for the correction", "known_error": "Twenty donors' levels were 0.13 eV from measured ones on average, but the eight deeper than 0.1 eV were 0.3 off and the worst 1.2."}, "notes": ["Charges from +1 to −1 were calculated, in a supercell of 48 atoms whose images lie 11.3 Å apart. There, at one mean-value k-point, away from Γ, VASP relaxed twelve defect structures with PBEsol, and then, with r²SCAN+rVV10, the best at each charge that the defect held. A relaxation stops, often at its first step in the second functional, once it is predicted to gain under 4 meV more in the first or 8 meV in the second, and that gain is counted. One that runs out of steps may have up to 50 meV left. The size correction (after Kumagai and Oba) uses a static permittivity of 20 to 25 by axis. Of two sites it is on the one that is lowest at a charge of +1, by 1.51 eV in PBEsol. Its other charges were started only there, and on another site its levels may differ.", "Only the nearest neighbours are listed, so longer bonds may be left out.", "The remaining notes are on the crystal's structure and ground state.", "Without spin–orbit coupling, a narrow gap in r²SCAN+rVV10 of a compound of Sb, Te, Hg or Tl can be too wide as well as too narrow."], "caution": "Some of these results are doubtful; see the notes after them.", "values": {"host_band_gap_eV": 1.5, "stable_charges": [1, 0, -1], "transition_levels": [{"charges": "+1/0", "above_valence_band_eV": 0.92, "below_conduction_band_eV": 0.57}, {"charges": "0/-1", "above_valence_band_eV": 0.97, "below_conduction_band_eV": 0.52}]}, "structure": {"cell": {"a": 7.967, "c": 4.415}, "sites": [["Ba", "2a", 0, 0, 0], ["Te", "2c", 0, 0.5, 0.1175], ["Te", "4e", 0.2001, 0.7001, 0.4961]], "relaxed_in": "r²SCAN+rVV10", "starting_structure": "a calculated one from the Materials Project"}, "ground_state": {"method": "r²SCAN+rVV10", "program": "our DFT code", "energy_above_hull_meV_per_atom": 0, "magnetic_order": "none"}, "notes_on_the_results": {"notes": ["VASP then ran HSE06 on four of the defect's structures and on the perfect cell, with the atoms held. Those are the states that were stable in r²SCAN or might become so, and the hybrid hasn't tested any other charge. The valence-band top is the perfect cell's highest level, moved by r²SCAN's step from its k-point to the true top, and the gap of 1.5 eV is HSE06's by our DFT code. These values leave out spin–orbit coupling, which narrows the ground state's gap by 0.10 eV.", "As the Fermi level rises through the gap, the defect's charge goes from +1 to 0, then −1. (+1/0) lies 0.92 eV above the valence-band top and 0.57 eV below the conduction-band bottom. (0/−1) lies 0.97 eV above the valence-band top and 0.52 eV below the conduction-band bottom.", "Counting from the valence-band top, the study from r²SCAN+rVV10's energies, in the same gap, has (+1/0) at 0.88 eV; (0/−1) at 1.03 eV.", "At a charge of +1, it has 2 Te at 3.14 to 3.63 Å and 4 Ba at 3.54 to 3.60 Å, where Te had 2 Te at 2.81 to 3.55 Å and 4 Ba at 3.62 Å. At a charge of 0, with one unpaired electron and 71% of the atoms' spin on two Te, it has 6 Te at 3.37 to 4.10 Å and 4 Ba at 3.41 to 3.58 Å, where Te had 6 Te at 2.81 to 4.06 Å and 2 Ba at 3.61 Å. At a charge of −1, it has 4 Ba at 3.28 to 3.78 Å and 5 Te at 3.48 to 3.90 Å, where Te had 3 Te at 2.81 to 4.06 Å and 2 Ba at 3.61 Å, and lies 0.5 Å off the site.", "The charge 0 is stable by only 0.02 eV, which is within this method's error, so it may not be stable at all."]}, "run_times": {"this_property": ["Our DFT code, r²SCAN single point, 2 runs (8 atoms): 7 s (45 k-points) and 15 s (160 k-points) on 4 vCPUs (AMD EPYC).", "Our DFT code, r²SCAN single point with band energies, 5 runs (8 atoms): from 9 s (45 k-points, bands at 13 k-points) to 17 s (45 k-points, bands at 41 k-points) on 4 vCPUs, summing to 69 s.", "Our DFT code, HSE06 single point with band energies (8 atoms, 54 k-points, bands at 6 k-points): 2.2 min on 16 vCPUs (AMD EPYC).", "Our DFT code, r²SCAN DFPT Γ-point phonons, permittivity and Born charges with their ground state (8 atoms, 80 k-points, further k-points of its own for the field's response): 3.0 min on 4 vCPUs (Intel Xeon 6975P-C).", "pydefect, finite-size charge corrections, 23 runs: 2 to 4 s each on 4 vCPUs (AMD EPYC), summing to 73 s.", "Its runs, timed or not, include those on the perfect crystal, and the semilocal search for the defect's structures."]}}